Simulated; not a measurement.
{"fragment": "Al(CH3)2Cl", "formula": "AlC2H6Cl", "face": "Mo(321)", "about": "Part of a network of reactions for the thermal atomic layer deposition of Mo on itself. The slab was cut from the crystal at rev-vdW-DF2's lattice (a = 3.149 Å), and is 8.2 Å thick, with its lowest 45% of atoms held. It has narrow (110) terraces, between close-packed steps. In rev-vdW-DF2's tests of this slab with Cl, CO and an adatom, a finer k-mesh than the energies' moved an energy of adsorption by up to 0.02 eV (0.9%), a wider cell (where the site was the same) by 0.010 eV (0.5%), and more held layers by 0.007 eV (0.4%), where the percentages are of those energies' mean size.", "method": "Plane-wave PAW DFT. rev-vdW-DF2 made the structures and vibrations, from starts that learned potentials proposed, and r²SCAN+rVV10, optB88-vdW and RPBE are single points on those structures. optB88-vdW is close kin to rev-vdW-DF2, so their agreement shows little, and RPBE has no dispersion, so it binds large fragments too weakly. A star marks what is adsorbed. Each fragment is alone in its cell on a clean face, where a film that grows is crowded and rough. Energies are electronic, with no zero-point energy unless they say so. The slab is Mo66, with its lowest 30 atoms held, in a cell of 1.11 nm² by 25 Å, with a dipole correction. Its k-mesh is 2×2 shifted for structures and 3×3 for energies, which are extrapolated from a Gaussian smearing of 0.2 eV. Each energy had a search for lower electronic states. rev-vdW-DF2's also tested for a magnet, and the other methods have spin only where it found one. Free molecules and solids were relaxed in rev-vdW-DF2 too, in cells and meshes of their own, and each method has one cutoff for them and the slab. Atoms count as bonded within 1.22 times the sum of their covalent radii plus 0.1 Å, and hollows of different stacking aren't told apart. Wavenumbers are with the slab held still, so by the reduced mass the stretch of a bond to one of its atoms is too low, by up to about half where that atom is much the lighter.", "search": "The learned potential PET-MAD relaxed 112 starts, which were made by bringing the free molecule down onto the face, and as that could put its centre on the slab, 48 more that were docked. It then tried 64 changes to the lowest. Another learned potential relaxed 144 more starts. DFT relaxed 5 of the proposed structures.", "known_errors": ["Against 9 binding energies of H, O and small molecules on Ru, Rh and Ir, derived from measurements, the mean absolute error was 0.33 eV (29% of the mean size) in rev-vdW-DF2, 0.49 (43%) in r²SCAN+rVV10, 0.33 (29%) in optB88-vdW and 0.29 (25%) in RPBE. In rev-vdW-DF2, all of them were too strong. RPBE's error is mostly that of NH₃ and two alkanes, which it binds too weakly or not at all. In rev-vdW-DF2, 7 differences between them of over 0.2 eV (0.61 on average) were 25% off, and 100% had the right sign. So rev-vdW-DF2 missed our pass mark (0.2 eV and 25%, with differences under 50% off and 85% right in sign). Trends between faces are barely tested. No measured case had a halogen, a precursor or a large ligand, or was on Mo or a compound.", "In all 26 whole reactions that were checked against tabulated enthalpies (of metal halides, carbonyls and RuO₄), all four methods put the way from the gaseous precursor to the film too far uphill, by a mean 1.6 to 1.9 eV a molecule (47% to 57% of the mean size). Their spread doesn't show this error, and how it's shared among the steps is unknown.", "A random 75 early fragments were searched again, about three times as hard and from another seed. In rev-vdW-DF2 that found a state over 0.1 eV lower (3% of a mean formation energy) in 6 of them, by at most 0.8 eV. The larger ones among them had had about 50 to 65 starts on PET-MAD, where later ones have 112."], "first_starts_that_became_something_else_on_PET-MAD": {"Al(CH3)2* + Cl*": 33, "Al(CH3)* + CH3* + Cl*": 7}, "adsorption_energy_eV": {"reaction": "Al(CH3)2Cl(g) → Al(CH3)2Cl*", "rev-vdW-DF2": -2.74, "r²SCAN+rVV10": -3.13, "optB88-vdW": -2.64, "RPBE": -1.4, "range": "1.73 eV, 70% of their mean size (0.49 eV without RPBE)", "signs": "agree"}, "formation_energy_eV": {"reaction": "Al(solid) + 2 CH4(g) + HCl(g) → Al(CH3)2Cl* + 1.5 H2(g)", "rev-vdW-DF2": -2.6, "r²SCAN+rVV10": -2.91, "optB88-vdW": -2.71, "RPBE": -1.15, "range": "1.76 eV, 75% of their mean size (0.31 eV without RPBE)", "signs": "agree"}, "desorption": {"about": "Whole, by detailed balance with an ideal gas, assuming that every collision sticks with no barrier, on 15 sites a nm². It may react sooner. The adsorbate's atoms vibrate harmonically on a rigid slab, with imaginary modes and those under 50 cm⁻¹ raised to that, which understates the entropy of what is loosely bound.", "°C": [200, 300, 400], "rev-vdW-DF2_zero_point_change_on_adsorbing_eV": -0.02, "free_energy_of_adsorption_at_10_Pa_eV": {"rev-vdW-DF2": [-1.32, -1.03, -0.73], "r²SCAN+rVV10": [-1.71, -1.41, -1.12], "optB88-vdW": [-1.22, -0.92, -0.63], "RPBE": [0.02, 0.32, 0.61]}, "log10_rate_constant_per_s": {"rev-vdW-DF2": [-10.2, -5.1, -1.7], "r²SCAN+rVV10": [-14.3, -8.5, -4.5], "optB88-vdW": [-9.1, -4.2, -0.9], "RPBE": [4.2, 6.7, 8.4], "range": [18.5, 15.2, 12.9], "range_without_RPBE": [5.2, 4.3, 3.6]}}, "in_rev-vdW-DF2": {"bonded": "Al to 5 Mo; C to 1 Mo; Cl to 2 Mo", "bonds_to_the_slab_Å": {"Al1–Mo(s)": [2.7, 2.75, 2.75, 3.2, 3.26], "C2–Mo(s)": [2.68], "Cl10–Mo(s)": [2.57, 2.58]}, "own_bonds_Å": {"Al1–C2": 2.02, "Al1–C6": 2.02, "Al1–Cl10": 2.5}, "bader_charge_e": -0.35, "bader_charges_e": {"Al1": 1.84, "C2": -0.71, "C6": -0.73, "Cl10": -0.72}, "work_function_eV": {"clean": 4.45, "with_it": 4.24}, "d_band_centre_of_the_bonded_atoms_when_clean_eV": -0.19, "largest_move_of_a_slab_atom_Å": 0.1, "wavenumbers_cm-1": "87 106 110 150 152 159 171 201 229 236 244 279 508 526 560 599 618 657 1191 1204 1302 1318 1370 1378 2619 2676 2929 2930 3000 3002", "poses_and_their_eV_above_it_on_the_structures_mesh": [["Al to 5 Mo; C to 1 Mo; Cl to 2 Mo", 0.0], ["Al to 6 Mo; C to 2 Mo; Cl to 1 Mo", 0.12], ["Al to 4 Mo; C to 1 Mo (×2); H to 1 Mo; Cl to 1 Mo", 0.13]], "structure_Å": "Al1 0.00 0.00 1.06; C2 -0.62 1.73 1.91; H3 -0.71 2.72 1.37; H4 -1.66 1.56 2.26; H5 0.04 1.94 2.76; C6 1.76 -0.55 1.89; H7 1.92 0.10 2.76; H8 1.63 -1.60 2.21; H9 2.76 -0.57 1.37; Cl10 -1.50 -1.67 2.16; Mo(s) -0.88 -0.28 -1.48; Mo(s) 0.07 2.16 -0.64; Mo(s) 2.13 0.28 -0.66; Mo(s) -2.85 -1.03 0.06; Mo(s) -0.85 -2.97 0.05"}, "doubts": ["Some of these results are doubtful; see the notes after them."], "notes_on_the_results": {"doubts": ["In DFT 1 of its 5 starts didn't stay whole, and the lowest of those became Al(CH3)2* + Cl*, so this minimum may be a high and short-lived one, whose energy is no guide to how strongly the face binds it."]}, "run_times": ["a search for a fragment's poses with the learned potential PET-MAD (76 atoms): 933 s on 16 vCPUs (Intel Xeon).", "relaxations with a learned potential, and not DFT (76 atoms): 30 s on one shared H100.", "rev-vdW-DF2 relaxation of a slab, 6 runs (66 to 76 atoms): 29 to 341 s each on 16 vCPUs (AMD EPYC, Intel Xeon).", "rev-vdW-DF2 single point on a slab, with a search for lower electronic states, 3 runs (66 to 76 atoms): 16 to 385 s each on 16 vCPUs (AMD EPYC).", "r²SCAN+rVV10 single point on a slab, with a search for lower electronic states, 2 runs (66 to 76 atoms): 117 to 560 s each on 16 vCPUs (AMD EPYC, Intel Xeon).", "optB88-vdW single point on a slab, with a search for lower electronic states, 2 runs (66 to 76 atoms): 36 to 148 s each on 16 vCPUs (AMD EPYC, Intel Xeon).", "RPBE single point on a slab, with a search for lower electronic states, 2 runs (66 to 76 atoms): 34 to 68 s each on 16 vCPUs (AMD EPYC, Intel Xeon).", "rev-vdW-DF2 force constants of an adsorbate by finite differences in the DFT code, 2 runs (76 atoms): 581 to 1,429 s each on 16 vCPUs (AMD EPYC, Intel Xeon)."]}